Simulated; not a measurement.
{"molecule": "ZrCl3Br", "what": "The cross section and rate for the ionisation of bromotrichlorozirconium by electrons, with its polarisability, in the gas", "formula": "BrCl3Zr", "about": "Each species is calculated as one molecule in vacuum, in its lowest form found. Molecules are chosen to fill series, and some have never been made.", "series": ["The ions of MCl3Br, in the gas", "The ions of ZrCl3X, in the gas", "The ions of ZrClₙBr, in the gas", "The ions of ZrCl₄₋ₙBrₙ, in the gas"], "method": {"structure": "The lowest form found of the neutral, a singlet, from starts that the learned potential OrbMol-v2 proposed. It was relaxed in ωB97X-D3(BJ), in PySCF.", "cross_section": "The binary-encounter-Bethe (BEB) model of Kim and Rudd (Phys. Rev. A 50, 3954), a formula with no fitted constant, on the binding and kinetic energies of Hartree–Fock orbitals from PySCF 2.15.1. Those are in def2-TZVP. The level with the largest share (94%) of the orbital that ωB97X-D3(BJ)'s ion lacks is moved to ωB97M-V's vertical ionisation energy, as is any that lies above that, and the others keep Hartree–Fock's energies, which are often too deep. The rates depend strongly on those levels, so they're rougher than the peak. It's the total over all the ions that a collision gives, but leaves out excitation followed by autoionisation. Orbitals of like energies are listed together. Atoms beyond Ne have that basis uncontracted, and SBKJC core potentials, after Huo and Kim (Chem. Phys. Lett. 319, 576). Ionisation from those cores is left out.", "on_G₀W₀'s_levels": "The same sum, on ωB97X-D3(BJ)'s orbitals in that basis, with their binding energies from PySCF's G₀W₀ (density-fitted, by analytic continuation), and with no level moved. Each estimates a band of the photoelectron spectrum, without spin–orbit coupling, though beyond about 20 eV a real band often breaks up into satellites. Levels that DFT puts deeper than 40 eV only keep DFT's energies, and are marked so. A level's make-up is Löwdin's, in the free atoms' orbitals.", "dipole_and_polarisability": "ωB97M-V without its VV10 term, in PySCF, with all electrons in x2c-TZVPPall and diffuse functions. The polarisability is the electronic part alone, from the dipole in small static fields."}, "checks_against_measurements": ["On 1 measured peak cross section of a transition metal's compound, BEB on Hartree–Fock's levels is off by 0.30 Å² (2.0%), but that is too few to judge. BEB on G₀W₀'s levels is off by 9.7%.", "The rates, and the cross sections away from the peak, aren't checked.", "On 23 measured first photoelectron bands of transition metals' compounds (mostly closed shells), G₀W₀ is off by a mean of 0.25 eV (2.6%) and at most 0.7 eV, which passes the limit of 5% that was set beforehand. Their deeper levels aren't checked.", "On 16 measured polarisabilities (of hydrides, halides, three metallocenes and OsO4), ωB97M-V is off by a mean of 0.31 Å³ (3.6%), which passes the limit of 6% that was set beforehand, as do its trends. It had no case like this one, so this counts as unchecked."], "vertical_ionisation_energy_eV": {"ωB97M-V": 11.24, "PBE0-D3(BJ)": 10.99, "r²SCAN-D4": 10.77, "B2GP-PLYP-D3(BJ)": 11.24, "CCSD(T)": 11.31}, "Hartree–Fock_orbitals_[binding_eV,kinetic_eV,electrons]": [[12.1, 18.9, 4, "moved to the ionisation energy"], [13.0, 23.7, 2], [13.4, 22.1, 6], [14.0, 21.8, 6], [14.7, 25.7, 6], [28.3, 14.6, 2], [29.7, 16.2, 6], [44.4, 40.4, 6], [71.8, 27.8, 2]], "BEB_cross_section_Å²": {"12 eV": 0.196, "15 eV": 1.76, "20 eV": 6.09, "30 eV": 11.3, "50 eV": 15.4, "70 eV": 16.1, "100 eV": 15.5, "200 eV": 12.0, "500 eV": 6.91, "1000 eV": 4.15}, "its_peak": {"eV": 70, "Å²": 16.1}, "BEB_rate_coefficient_for_Maxwellian_electrons_m³_per_s": {"kT = 2 eV": {"value": 2.5e-16, "with_the_methods'_highest_and_lowest_ionisation_energies": [2.4e-16, 2.9e-16]}, "kT = 3 eV": {"value": 2.6e-15, "with_the_methods'_highest_and_lowest_ionisation_energies": [2.6e-15, 2.9e-15]}, "kT = 5 eV": {"value": 2e-14, "with_the_methods'_highest_and_lowest_ionisation_energies": [2e-14, 2.1e-14]}, "kT = 10 eV": {"value": 1.1e-13, "with_the_methods'_highest_and_lowest_ionisation_energies": [1.1e-13, 1.2e-13]}}, "on_G₀W₀'s_levels": {"G₀W₀_levels_[binding_eV,kinetic_eV,electrons,make-up]": [[11.4, 19.7, 4, "75% Br 4p, 23% Cl 3p"], [12.1, 24.1, 2, "100% Cl 3p"], [12.5, 22.3, 6, "71% Cl 3p, 24% Br 4p"], [13.1, 22.1, 6, "67% Cl 3p"], [13.6, 26.0, 6, "80% Cl 3p"], [23.9, 14.8, 2, "89% Br 4s"], [24.9, 16.2, 6, "89% Cl 3s"], [39.0, 40.3, 6, "97% Zr 4p"], [63.2, 27.9, 2, "98% Zr 4s", "DFT's"]], "BEB_cross_section_Å²": {"12 eV": 0.135, "15 eV": 2.63, "20 eV": 7.38, "30 eV": 13.2, "50 eV": 17.5, "70 eV": 18.1, "100 eV": 17.3, "200 eV": 13.3, "500 eV": 7.58, "1000 eV": 4.54}, "its_peak": {"eV": 68, "Å²": 18.1}, "BEB_rate_coefficient_for_Maxwellian_electrons_m³_per_s": {"kT = 2 eV": 3.2e-16, "kT = 3 eV": 3.3e-15, "kT = 5 eV": 2.4e-14, "kT = 10 eV": 1.3e-13}, "agreement": "Its first level, at 11.44 eV, is 1% above ωB97M-V's vertical ionisation energy without its spin–orbit shift. Its peak is 13% above that on Hartree–Fock's levels, and its rate at kT = 3 eV is 27% above theirs."}, "in_ωB97M-V": {"dipole_moment_D": 0.1, "mean_polarisability_Å³": 15.4}, "atoms_in_ωB97X-D3(BJ)_Å": "Zr 0.000 0.000 0.000; Cl -1.559 -1.005 -1.378; Cl 2.080 -0.095 -1.001; Cl -0.586 2.210 0.339; Br 0.070 -1.173 2.159", "run_times": ["ωB97X-D3(BJ) relaxations of a neutral species, with its vibrations, and its single points in four functionals and with spin–orbit coupling, and its ions at that structure, its Hartree–Fock orbitals and its dipole in small fields, in PySCF (5 atoms): 500 s on 8 vCPUs (AMD EPYC).", "ωB97X-D3(BJ) single points of a neutral and its cation, with the neutral's Hartree–Fock orbitals and G0W0 levels, in PySCF (5 atoms): 154 s on 4 vCPUs (Intel Xeon)."]}